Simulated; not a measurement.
{"formula": "CsAuF6", "space_group": "R-3", "property": "infrared spectrum", "method": {"name": "r²SCAN, from the harmonic vibrations at Γ and the Born charges", "program": "dft", "known_error": "In our tests of r²SCAN on 200 measured infrared and Raman lines of 41 crystals, half of the frequencies were within 1.6% and nine in ten within 7%, soft ones worst, but no intensity was compared with a measurement."}, "notes": ["By symmetry, the optical modes are 3Ag + 3Eg, seen in Raman spectra alone; and 4Au + 4Eu, seen in infrared spectra alone.", "Only a few kinds of bond are examined in naming a mode's motion, so it may also stretch others.", "The lines are at their harmonic, transverse frequencies. Stability away from Γ wasn't calculated. Intensities are areas, averaged over directions and for a mole of the formula as it's written. A relative one has the largest as 100, and is null where symmetry forbids the line. Brackets give the direction of the field that is absorbed. Only the main shares of the kinetic energy are given.", "The values leave out spin–orbit coupling.", "The remaining notes are on the crystal's structure and ground state.", "In our tests on compounds of Rh, Ir, Pd, Pt or Au with oxygen or a halogen, the gap in r²SCAN was typically 30 to 50% narrower than HSE06's, which may itself be too wide.", "With spin–orbit coupling a gap in r²SCAN is usually too narrow, so it needn't be nearer the real one than the gap without."], "structure": {"cell": {"a": 7.864, "c": 7.968}, "sites": [["Cs", "3a", 0, 0, 0], ["Au", "3b", 0, 0, 0.5], ["F", "18f", 0.0496, 0.2165, 0.6411]], "relaxed_in": "r²SCAN", "starting_structure": "a calculated one from the Materials Cloud three-dimensional crystals database, as copied in the data set Massive Atomic Diversity"}, "values": {"infrared_active_lines": 8, "strongest_line_cm-1": 623, "its_intensity_km_per_mol": 506, "total_intensity_km_per_mol": 888, "highest_polar_longitudinal_frequency_cm-1": 654, "lines": [{"frequency_cm-1": 65, "symmetry": "Eu (⊥ c)", "relative_intensity": 8, "raman_active": false, "kinetic_energy": "Cs 70%, Au 19%"}, {"frequency_cm-1": 70, "symmetry": "Au (∥ c)", "relative_intensity": 5, "raman_active": false, "kinetic_energy": "Cs 70%, Au 19%"}, {"frequency_cm-1": 76, "symmetry": "Ag", "relative_intensity": null, "raman_active": true, "kinetic_energy": "F 100%", "motion": "turns AuF₆ groups"}, {"frequency_cm-1": 77, "symmetry": "Eg", "relative_intensity": null, "raman_active": true, "kinetic_energy": "F 100%", "motion": "turns AuF₆ groups"}, {"frequency_cm-1": 205, "symmetry": "Ag", "relative_intensity": null, "raman_active": true, "kinetic_energy": "F 100%", "motion": "bends AuF₆ groups"}, {"frequency_cm-1": 211, "symmetry": "Eg", "relative_intensity": null, "raman_active": true, "kinetic_energy": "F 100%", "motion": "bends AuF₆ groups"}, {"frequency_cm-1": 228, "symmetry": "Au (∥ c)", "relative_intensity": 0, "raman_active": false, "kinetic_energy": "F 100%", "motion": "bends AuF₆ groups"}, {"frequency_cm-1": 239, "symmetry": "Eu (⊥ c)", "relative_intensity": 0, "raman_active": false, "kinetic_energy": "F 99%", "motion": "bends AuF₆ groups"}, {"frequency_cm-1": 265, "symmetry": "Eu (⊥ c)", "relative_intensity": 4, "raman_active": false, "kinetic_energy": "F 82%, Au 18%", "motion": "bends AuF₆ groups"}, {"frequency_cm-1": 279, "symmetry": "Au (∥ c)", "relative_intensity": 4, "raman_active": false, "kinetic_energy": "F 82%, Au 18%", "motion": "bends AuF₆ groups"}, {"frequency_cm-1": 590, "symmetry": "Eg", "relative_intensity": null, "raman_active": true, "kinetic_energy": "F 100%", "motion": "stretches Au–F antisymmetrically"}, {"frequency_cm-1": 595, "symmetry": "Ag", "relative_intensity": null, "raman_active": true, "kinetic_energy": "F 100%", "motion": "stretches Au–F symmetrically"}, {"frequency_cm-1": 622, "symmetry": "Au (∥ c)", "relative_intensity": 55, "raman_active": false, "kinetic_energy": "F 81%, Au 19%", "motion": "stretches Au–F antisymmetrically"}, {"frequency_cm-1": 623, "symmetry": "Eu (⊥ c)", "relative_intensity": 100, "raman_active": false, "kinetic_energy": "F 82%, Au 18%", "motion": "stretches Au–F antisymmetrically"}]}, "ground_state": {"method": "r²SCAN", "program": "dft", "energy_above_hull_meV_per_atom": 0, "magnetic_order": "none"}, "notes_on_the_results": {"notes": ["The Born charges, as means over directions and each element's atoms, are 1.41 for Cs, 2.89 for Au and −0.72 for F. A line's dipole needn't follow from the mean Born charges, since their principal values run from −1.44 to −0.31 for F."]}, "run_times": {"this_property": ["r²SCAN DFPT Γ-point phonons, permittivity and Born charges with their ground state (8 atoms, 5×5×5 k-mesh, further k-points of its own for the field's response): 16 s on 16 vCPUs (AMD EPYC)."]}}